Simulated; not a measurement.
{"formula": "EuIF", "space_group": "P4/nmm", "property": "effective masses", "method": {"name": "r²SCAN+rVV10 without spin–orbit coupling or phonons, as the bare bands' conductivity masses, averaged over each edge's carriers at 300 K", "program": "The DFT code and BoltzTraP2 26.3.1", "known_error": "We have no test on magnets or on bands as narrow as its holes', whose masses depend strongly on the functional, and whose real carriers often hop as small polarons."}, "notes": ["A carrier's mass is the harmonic mean over directions.", "The distance to the next band is the least at one k-point, among the states within 0.1 eV of the edge.", "A density-of-states mass is that of one band with both spins which would hold as many carriers.", "Spin–orbit coupling on its heavy atoms can change the masses markedly.", "Spin–orbit coupling splits a degenerate valence top, and can make the holes' density-of-states mass lighter.", "The moments are held in their order, which a real crystal may have lost at 300 K. Another order, even of nearly the same energy, can halve or double a heavy mass.", "Values are capped at 50 mₑ. A heavier mass is only rough, and the interpolation's noise can make it far too light.", "r²SCAN+rVV10 puts europium's filled 4f states too high, so the holes here may be theirs where a real crystal's aren't.", "Coordinates of k are in the reciprocal axes of the conventional cell.", "The remaining notes are on the crystal's structure and ground state.", "r²SCAN can make the volume of a compound of divalent Eu 5% too small.", "r²SCAN puts europium's filled 4f states too high, so the real gap may be much wider than r²SCAN's.", "With spin–orbit coupling a gap in r²SCAN+rVV10 is usually too narrow, so it needn't be nearer the real one than the gap without.", "r²SCAN+rVV10 can choose the wrong magnetic order, or give one to a crystal that really has none."], "caution": "Some of these results are doubtful; see the notes after them.", "values": {"electron_mass_mₑ": 0.68, "electron_masses_by_direction_mₑ": {"in the ab plane": 0.56, "along c": 1.2}, "electron_density_of_states_mass_mₑ": 0.67, "effective_density_of_conduction_states_at_300_K_per_cm3": 1.4e+19, "conduction_bottom_at": "Γ", "distance_to_the_next_conduction_band_of_its_spin_eV": 0.0, "distance_to_the_conduction_bottom_of_the_other_spin_eV": 0.35, "hole_mass_mₑ": "over 50", "hole_masses_by_direction_mₑ": {"in the ab plane": "over 50", "along c": "over 50"}, "hole_density_of_states_mass_mₑ": 48, "effective_density_of_valence_states_at_300_K_per_cm3": 8.4e+21, "valence_top_at": "M", "distance_to_the_next_valence_band_of_its_spin_eV": 0.0, "distance_to_the_valence_top_of_the_other_spin_eV": "over 3"}, "structure": {"origin_choice": 2, "cell": {"a": 4.197, "c": 8.772}, "sites": [["Eu", "2c", 0.25, 0.25, 0.1547], ["I", "2c", 0.25, 0.25, 0.6678], ["F", "2a", 0.75, 0.25, 0]], "relaxed_in": "r²SCAN+rVV10", "starting_structure": "a calculated one from the Alexandria database"}, "ground_state": {"method": "r²SCAN+rVV10", "program": "dft", "energy_above_hull_meV_per_atom": 0, "magnetic_order": "ferromagnetic", "kind_of_order_is_decided_in_this_method": false}, "notes_on_the_results": {"notes": ["Holes, whose edge lies at M: 85 mₑ in the ab plane and 960 along c, with a harmonic mean of 120. Their density-of-states mass, that of one band with both spins which would hold as many carriers as all their valleys do, is 48.2 mₑ. Two bands of one spin meet at the edge, to within 5 meV. The other spin's edge lies about 3.14 eV lower.", "HSE06 puts the valence top near k = (0.36, 0.36, 0), so the holes' masses may differ from these.", "The gap of these bands, 1.34 eV, is well under HSE06's, 3.36, so their edges may be other states than the real ones, or have other shapes.", "A check of the slopes at some points suggests that the interpolation makes the holes about 13% too heavy.", "The remaining notes are on the crystal's structure and ground state.", "The magnetic order is undecided, since the lowest states are too close to rank with confidence.", "The gap depends on the order: in r²SCAN+rVV10 and on the same k-points, another state, with opposed spins and no net moment, has a gap that is 0.16 eV wider."]}, "run_times": {"this_property": ["r²SCAN+rVV10 single point with band energies, 6 runs (6 atoms, 294 k-points, spin-polarised): from 12 s (bands at 130 k-points) to 31 s (bands at 320 k-points) on 16 vCPUs (Intel Xeon), summing to 1.9 min.", "r²SCAN+rVV10 single point with band energies (6 atoms, 294 k-points, bands at 1 k-point, spin-polarised): 29 s on 4 vCPUs (Intel Xeon).", "BoltzTraP2, band interpolation and Boltzmann transport (6 atoms, 18 bands, 332 irreducible k-points): 27 s on 4 vCPUs (AMD EPYC).", "Together these used 34 vCPU-minutes."]}}